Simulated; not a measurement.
{"formula": "MgCr2Te4", "space_group": "Fd-3m", "property": "relaxed structure and formation energy", "method": {"name": "r²SCAN+rVV10", "program": "dft", "known_error": "On compounds with a large volume per atom in our tests, it missed measured formation enthalpies by 0.06 eV per atom and volumes by 1.7% on average. Its competing phases and elements may have used any of our builds. Put on one zero, their energies agreed within 0.13 meV per atom in nine of ten, but about one magnetic run in fifty ended in another state."}, "notes": ["A learned potential took the relaxation's first steps, and DFT finished it. No distortion of lower symmetry was looked for, except any that an order of spins or orbitals brings, so the crystal may be unstable against one.", "The values with spin–orbit coupling rest on a further run, with no atom moved and the spins started along c. All the others leave it out.", "The hull is built from a list of measured and predicted phases of these elements, in the same method. Most of those were relaxed by a learned potential and then loosely by DFT, which in a few left the potential's cell as it was.", "In our tests the cohesive energies of 22 transition metals missed by 0.4 eV per atom on average, and a compound carries its elements' errors in proportion.", "The formation energy is relative to hcp Mg, antiferromagnetic bcc Cr and trigonal Te.", "Our list of phases has no other structure of this formula, so none was compared.", "Without a U, the gap in r²SCAN+rVV10 of a compound with moments on an open d shell can be several times too narrow.", "With spin–orbit coupling a gap in r²SCAN+rVV10 is usually too narrow, so it needn't be nearer the real one than the gap without.", "r²SCAN+rVV10 can choose the wrong magnetic order, or give one to a crystal that really has none."], "structure": {"origin_choice": 2, "cell": {"a": 11.572}, "sites": [["Mg", "8a", 0.125, 0.125, 0.125], ["Cr", "16d", 0.5, 0.5, 0.5], ["Te", "32e", 0.2626, 0.2626, 0.2626]], "relaxed_in": "r²SCAN+rVV10", "before_relaxation": {"source": "a calculated one, made by putting other elements into a structure from the Materials Project or the Crystallography Open Database and relaxing it with the learned potential PET-OMat", "space_group": "Fd-3m", "origin_choice": 2, "cell": {"a": 11.646}, "sites": [["Mg", "8a", 0.125, 0.125, 0.125], ["Cr", "16d", 0.5, 0.5, 0.5], ["Te", "32e", 0.2636, 0.2636, 0.2636]]}}, "values": {"formation_energy_eV_per_atom": -0.603, "energy_above_hull_meV_per_atom": 16, "cohesive_energy_eV_per_atom": 3.36, "band_gap_eV": 0.37, "gap_is_direct": false, "least_direct_gap_eV": 0.94, "density_g_per_cm3": 5.48, "volume_Å3_per_atom": 27.67, "magnetic_order": "ferromagnetic", "kind_of_order_is_decided_in_this_method": true, "net_moment_μB_per_formula_unit": 6.0, "formation_energy_with_spin_orbit_eV_per_atom": -0.594, "band_gap_with_spin_orbit_eV": 0.07, "dimensions_of_bonding": 3, "is_polar": false, "nearest_neighbours_Å": {"Cr–Te": 2.76, "Mg–Te": 2.76}, "neighbours": {"Mg": "4 Te at 2.76 Å [MgTe₄ tetrahedron]", "Cr": "6 Te at 2.76 Å [CrTe₆ octahedron, angles 84 to 96°]", "Te": "3 Cr at 2.76 Å and 1 Mg at 2.76 Å"}, "lowest_mixture_of_other_formulas": [{"formula": "Cr2Te3", "space_group": "P-31c", "share_of_atoms": 0.714, "formation_energy_eV_per_atom": -0.454, "structure_is_from": "the Materials Project"}, {"formula": "MgTe", "space_group": "P6_3mc", "share_of_atoms": 0.286, "formation_energy_eV_per_atom": -1.029, "structure_is_from": "the Materials Project"}], "energy_above_that_mixture_meV_per_atom": 16}, "notes_on_the_results": {"notes": ["Through its 4 Te, Mg shares corners with 12 Cr. Through its 6 Te, Cr shares edges with 6 Cr, and corners with 6 Mg.", "The relaxed crystal is itself among the listed phases, one built by analogy with a form of MgCr₂S₄.", "The band gap is indirect, from Γ to a point near k = (1, 0.09, 0.09). Both edges of the gap belong to the majority spin. The least direct gap within one spin lies at a point near k = (0.67, 0, 0). Here k is in the reciprocal axes of the conventional cell."]}, "run_times": {"relaxation_and_ground_state": ["The learned potential PET-OMat, first guess at the structure, which DFT may not use (14 atoms): 10 s on 4 vCPUs (AMD EPYC).", "r²SCAN+rVV10 single point, 4 runs (14 atoms, spin-polarised): from 13 s (3×3×3 k-mesh) to 28 s (128 k-points) on 4 vCPUs (AMD EPYC), summing to 82 s.", "r²SCAN+rVV10 single point, 5 runs (spin-polarised): from 9 s (14 atoms, 4×4×4 k-mesh, light settings) to 25 s (28 atoms, 64 k-points) on 16 vCPUs (AMD EPYC), summing to 79 s.", "r²SCAN+rVV10 relaxation, 2 runs (spin-polarised): 13 s (14 atoms, 4×4×4 k-mesh, 5 steps) and 31 s (28 atoms, 36 k-points, 4 steps) on 16 vCPUs (AMD EPYC).", "r²SCAN+rVV10 single point with band energies, 5 runs (14 atoms, spin-polarised): from 7 s (3×3×3 k-mesh, bands at 11 k-points) to 14 s (128 k-points, bands at 15 k-points) on 16 vCPUs (AMD EPYC), summing to 61 s.", "r²SCAN+rVV10+SOC single point with band energies, 2 runs (14 atoms, 3×3×3 k-mesh): 2.0 min (bands at 11 k-points) and 8.6 min (with a search for the band edges over many further k-points) on 16 vCPUs (AMD EPYC).", "Together these used 3.8 vCPU-hours."]}}